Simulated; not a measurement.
{"formula": "SrGa2Si2O8", "space_group": "C2/c", "property": "point defect", "of": {"defect": "interstitial H"}, "method": {"name": "HSE06 supercell at one k-point, with the atoms held where r²SCAN left them after a search in PBEsol, and corrected for its size", "program": "VASP 6.6.1, with our DFT code for the band gap and the permittivities, and pydefect 0.10.1 for the correction", "known_error": "Hydrogen's levels were 0.09 eV from measured ones on average in eight semiconductors, though in wide gaps it came out deep where a shallow state is also seen."}, "notes": ["Charges from +1 to −1 were calculated, in a supercell of 104 atoms whose images lie 11.8 Å apart. There, at one mean-value k-point, away from Γ, VASP relaxed eleven defect structures with PBEsol, and then, with r²SCAN, the best at each charge that the defect held. A relaxation stops, often at its first step in the second functional, once it is predicted to gain under 4 meV more in the first or 8 meV in the second, and that gain is counted. One that runs out of steps may have up to 50 meV left. The size correction (after Kumagai and Oba) uses a static permittivity of 5.7 to 10.9 by axis.", "Only its likeliest places were calculated, so a lower one may have been missed. Only the nearest neighbours are listed, so longer bonds may be left out.", "The remaining notes are on the crystal's structure and ground state.", "A real form can lie above another if it is made at high pressure or temperature. DFT can also misrank two forms, as r²SCAN puts rutile above anatase, and hcp Co above bcc.", "The gap in r²SCAN is typically 20 to 30% too narrow, by our tests."], "caution": "Some of these results are doubtful; see the notes after them.", "structure": {"cell": {"a": 13.253, "b": 13.169, "c": 8.504, "beta": 99.93}, "sites": [["Sr", "8f", 0.1842, 0.2463, 0.1993], ["Ga", "8f", 0.0799, 0.3735, 0.5242], ["Ga", "8f", 0.1301, 0.0713, 0.8804], ["Si", "8f", 0.0792, 0.1396, 0.508], ["Si", "8f", 0.1444, 0.4215, 0.9021], ["O", "8f", 0.0439, 0.1339, 0.9973], ["O", "8f", 0.059, 0.3743, 0.9977], ["O", "8f", 0.1076, 0.2503, 0.4405], ["O", "8f", 0.1189, 0.0647, 0.3795], ["O", "8f", 0.1356, 0.4568, 0.392], ["O", "8f", 0.1414, 0.1267, 0.6884], ["O", "8f", 0.1474, 0.3712, 0.729], ["O", "8f", 0.2503, 0.3751, 0.0061]], "relaxed_in": "r²SCAN", "starting_structure": "a measured one from the Crystallography Open Database"}, "values": {"host_band_gap_eV": 5.86, "stable_charges": [1, -1], "transition_levels": [{"charges": "+1/-1", "above_valence_band_eV": 4.12, "below_conduction_band_eV": 1.74}]}, "ground_state": {"method": "r²SCAN", "program": "our DFT code", "energy_above_hull_meV_per_atom": 19, "magnetic_order": "none"}, "notes_on_the_results": {"notes": ["VASP then ran HSE06 on four of the defect's structures and on the perfect cell, with the atoms held. Those are the states that were stable in r²SCAN or might become so, and the hybrid hasn't tested any other charge. The valence-band top is the perfect cell's highest level, moved by r²SCAN's step from its k-point to the true top, and the gap of 5.9 eV is HSE06's by our DFT code.", "As the Fermi level rises through the gap, the defect's charge goes from +1 to −1. (+1/−1) lies 4.12 eV above the valence-band top and 1.74 eV below the conduction-band bottom. It takes more than one electron at once (negative U), and there the charge 0 lies 1.07 eV higher.", "Counting from the valence-band top, the study from r²SCAN's energies, in the same gap, has (+1/−1) at 4.00 eV.", "At a charge of +1, it has 1 O at 1.11 Å. At a charge of −1, it has 2 Ga at 1.69 Å.", "HSE06 often makes so wide a gap too narrow, by a few tenths of an eV or, in the widest, by over 2 eV, so levels may lie further from one edge or both than is given, and one just inside the true gap may be missed.", "The remaining notes are on the crystal's structure and ground state.", "The crystal lies 19 meV per atom above another structure of this formula, one from the Materials Project in space group P2_1/c."]}, "run_times": {"this_property": ["Our DFT code, r²SCAN single point (52 atoms, 18 k-points): 10 s on 16 vCPUs (AMD EPYC).", "Our DFT code, HSE06 single point (52 atoms, 8 k-points): 2.1 min on 32 vCPUs (AMD EPYC).", "Our DFT code, r²SCAN single point with band energies (52 atoms, 36 k-points, bands at 4 k-points): 16 s on 16 vCPUs (AMD EPYC).", "Our DFT code, r²SCAN DFPT Γ-point phonons, permittivity and Born charges with their ground state (52 atoms, 18 k-points, further k-points of its own for the field's response): 3.8 min on 16 vCPUs (AMD EPYC).", "pydefect, finite-size charge corrections, 20 runs: 2 to 4 s each on 4 vCPUs, summing to 51 s.", "Its runs, timed or not, include those on the perfect crystal, and the semilocal search for the defect's structures."]}}